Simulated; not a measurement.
{"formula": "Y3Ni2In3", "space_group": "P-62m", "property": "surface energy and work function", "of": {"face": "(1 1 -2 0)", "terminations": ["2 Ni, with Y at 0.60 Å beneath it as cut", "2 In, with In at 1.06 Å beneath it as cut"]}, "method": {"name": "r²SCAN on a slab", "program": "dft", "known_error": "In our r²SCAN tests, work functions were 0.2 eV too low on average and up to 0.7 (37 faces of 16 crystals), and five elements' mean surface energies within 21% of measurement; compounds' are untested."}, "notes": ["The slab has no spin, so any moment that Ni would take up at the face is left out.", "The surface stress is rough: in our test on one face of a metal, it went from 0.8 to 1.9 N/m with the mesh and the thickness.", "The cut breaks 12.7 Y–In (3.14 to 3.28 Å), 8.5 Ni–In (2.91 Å), 8.5 Y–Ni (2.89 Å) and 4.2 In–In (3.08 Å) bonds per nm², for the two new faces together.", "The slab's two sides differ, so its energy and stress are their means, and any pair of numbers is in the order of the terminations.", "The slab is bare and stoichiometric. A learned potential (PET-OMat) chose its cut and starting positions, from which r²SCAN relaxed it, with its middle held. A reconstruction may have been missed, and no other thickness was tried."], "values": {"mean_surface_energy_J_per_m2": 1.25, "work_function_eV": [4.29, 4.31], "mean_tensile_surface_stress_averaged_over_directions_N_per_m": 0.9, "outer_atoms_move_out_from_slab_middle_A": [{"Ni": -0.33}, {"In": -0.01}]}, "structure": {"cell": {"a": 7.466, "c": 3.646}, "sites": [["Y", "3f", 0.4199, 0, 0], ["Ni", "2d", "1/3", "2/3", 0.5], ["In", "3g", 0.7617, 0, 0.5]], "relaxed_in": "r²SCAN", "starting_structure": "a calculated one from the Alexandria database", "slab": {"atoms": 24, "thickness_A": 11.2, "surface_cell": {"a": 3.65, "b": 12.93, "gamma": 90.0}}}, "ground_state": {"method": "r²SCAN", "program": "dft", "energy_above_hull_meV_per_atom": 48, "magnetic_order": "none"}, "notes_on_the_results": {"notes": ["Another cut of this face gives 1.27 J/m², as the mean of its two sides."]}, "run_times": {"this_property": ["The learned potential PET-OMat, first guess at the structure, which DFT may not use (8 atoms): 7 s on 4 vCPUs (Intel Xeon).", "The learned potential PET-OMat, screening and relaxations of candidate slabs, 3 runs (at most 112 atoms): from 37 s (1 face) to 2.1 min (9 faces) on 16 vCPUs, summing to 3.7 min.", "r²SCAN relaxation in a fixed cell, 6 runs (cell with vacuum): from 20 s (16 atoms, 50 k-points, 5 steps) to 4.2 min (64 atoms, 15 k-points, 6 steps) on 16 vCPUs (AMD EPYC), summing to 7.2 min.", "r²SCAN single point, 8 runs: from 28 s (16 atoms, 120 k-points, cell with vacuum) to 7.5 min (64 atoms, 28 k-points, cell with vacuum) on 16 vCPUs, summing to 14 min.", "r²SCAN single point, 3 runs (8 atoms): from 2.4 min (1,225 k-points) to 2.5 min (1,350 k-points) on 4 vCPUs (Intel Xeon), summing to 7.3 min.", "Together these used 7.0 vCPU-hours.", "These runs were for 6 cuts of its faces together."]}}